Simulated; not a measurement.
{"formula": "ZrSiO4", "space_group": "I4_1/amd", "property": "a dopant's or impurity's charge states, levels and formation energy", "of": {"defect": "interstitial Na"}, "series": ["Guests between the atoms in ZrSiO4 (I4_1/amd)", "Na between the atoms in different crystals"], "results": {"r²SCAN": {"method": {"name": "r²SCAN supercell at one k-point, searched from several starting structures in PBEsol, corrected for its size, and set against HSE06's band edges, with the energies of the states that are stable or nearly so from a larger supercell of 252 atoms", "program": "VASP 6.6.1 for the supercells and the alignment of the band edges, and our DFT code for the host's permittivities, gap in HSE06 and competing phases, with our own scripts for the search, the relaxations and the size correction", "known_error": "As it's run here, against 10 measured levels of interstitials (all in Si or Ge), this method was 0.08 eV off on average, or 7% of the gap (18% at worst), where guessing mid-gap is 27% off. Any that it didn't find in the gap (2) count as at its edge. That passed our mark. The tests of the method as it's run here weren't blind: the calculation, and our rules for which values count, were refined after results on those cases had been seen, though nothing was fitted to them. Formation energies were checked only for 8 interstitial 3d metals in Si, and were 0.43 eV (16%) from measured ones on average, and mostly too low.", "formation_energies": "They are VASP's, all raised by 0.01 eV, which is our DFT code's difference from it on single points at a charge of +1, each with its own elements. That is because VASP's PAW files here are lighter."}, "values": {"host_band_gap_in_HSE06_eV": 6.45, "stable_charges": [1, 0], "further_charges_may_be_stable": true, "transition_levels": [{"charges": "+1/0", "above_valence_band_eV": 5.61, "below_conduction_band_eV": 0.83}], "formation_energy_with_fermi_level_at_valence_band_top_eV": {"+1": -1.54, "0": 4.08}, "formation_energy_with_fermi_level_in_mid_gap_eV": 1.69, "growth_for_these_energies": {"favours_the_defect": "most", "chemical_potentials_from_elements_at_0_K_eV": {"Na": -0.78}, "in_equilibrium_with": ["solid ZrSi from the Materials Project", "solid Na₂ZrSi₂O₇ from the Materials Project", "solid ZrO₂ from the Materials Project"]}, "unpaired_electrons": {"+1": 0, "0": 1}, "capture_of_a_carrier": {"charge_before": 0, "captures": "hole", "zero_phonon_line_eV": 5.61, "relaxation_energy_eV": 0.56, "mean_phonon_energy_meV": 95, "huang_rhys_factor": 5.9, "classical_barrier_to_nonradiative_capture_eV": 11.34, "emission_peak_if_radiative_eV": 5.05, "emission_width_at_300_K_eV": 0.56}}, "bader_charges": {"method": "Bader's partition of r²SCAN's density in our DFT code, on VASP's structures and spins, in units of e. They are usually much smaller than formal charges.", "by_the_cell's_charge": {"+1": {"guest": 0.83, "nearest_neighbours": [{"element": "O", "count": 6, "mean_charge": -1.55, "in_the_perfect_crystal": -1.52}]}, "0": {"guest": 0.82, "nearest_neighbours": [{"element": "O", "count": 6, "mean_charge": -1.56, "in_the_perfect_crystal": -1.52}]}}}, "second_code": {"method": "Our DFT code repeated the stable states in r²SCAN as single points on VASP's structures and spins, with its own PAW files and its own energies of the elements. It then searched each for a lower electronic state, with the spin free and the atoms held. The structures, the band edges, any change in a larger supercell and any hydrogen-like estimate are taken from the first calculation, so those aren't checked.", "levels_above_valence_band": {"(+1/0)": {"VASP_eV": 5.61, "dft_eV": 5.62, "difference_as_percent_of_the_gap": 0.0}}, "formation_energy_from_the_elements_in_mid_gap": {"VASP_eV": 0.89, "dft_eV": 0.9, "difference_as_percent": 1.7}, "search_by_charge": {"+1": "It found no state more than 0.05 eV lower.", "0": "It found no state more than 0.05 eV lower."}}, "g0w0": {"method": "Our DFT code ran G₀W₀ from r²SCAN, without spin–orbit coupling, on the host's own cell, with a k-mesh of 3×3×3, and on the defect's closed shells, with the supercell's 96 sites and one k-point. A closed shell's quasiparticle gives the level with the atoms held, and our own code corrects that for the cell's size, taking its charge as a point. VASP's energy of the relaxation that follows is added where an electron leaves, and subtracted where one arrives. A level that takes several electrons at once is the mean of its steps. These levels weren't converged in the cell's size or checked against measurements, and a d or f level can depend strongly on the functional from which G₀W₀ starts.", "host's_gap_eV": 7.19, "levels": {"(+1/0)": {"r²SCAN's_level_as_percent_of_HSE06's_gap": 87, "G₀W₀'s_level_above_its_valence_band_eV": 6.23, "as_percent_of_its_gap": 87, "steps": [{"from_charge": 1, "to_charge": 0, "G₀W₀'s_level_with_the_atoms_held_eV": 6.67, "r²SCAN's_relaxation_energy_eV": 0.43, "change_in_a_larger_supercell_eV": -0.01}]}}}}, "HSE06": {"method": {"name": "HSE06 supercell at one k-point, with the atoms relaxed from where r²SCAN left them after a search in PBEsol, and corrected for its size, with r²SCAN's changes of energy in a larger supercell of 252 atoms", "program": "Our DFT code, after the semilocal runs in VASP 6.6.1, with our own scripts for the search, the relaxations and the size correction", "known_error": "As it's run here, against 9 measured levels of interstitials (all in Si or Ge), this method was 0.13 eV off on average, or 12% of the gap (28% at worst), where guessing mid-gap is 26% off. Any that it didn't find in the gap (2) count as at its edge. That missed our pass mark, since it lacked over a fifth of the levels. It gave no value for 1 more. The tests of the method as it's run here weren't blind: the calculation, and our rules for which values count, were refined after results on those cases had been seen, though nothing was fitted to them."}, "values": {"host_band_gap_eV": 6.46, "stable_charges": [1, 0], "further_charges_may_be_stable": true, "transition_levels": [{"charges": "+1/0", "above_valence_band_eV": 5.73, "below_conduction_band_eV": 0.73}], "capture_of_a_carrier": {"charge_before": 0, "captures": "hole", "zero_phonon_line_eV": 5.73, "relaxation_energy_eV": 0.6, "mean_phonon_energy_meV": 95, "huang_rhys_factor": 6.3, "classical_barrier_to_nonradiative_capture_eV": 10.93, "emission_peak_if_radiative_eV": 5.13, "emission_width_at_300_K_eV": 0.58}}}, "DD-RSH-CAM": {"method": {"name": "DD-RSH-CAM supercell at one k-point, with the atoms relaxed from where r²SCAN left them after a search in PBEsol, and corrected for its size, with r²SCAN's changes of energy in a larger supercell of 252 atoms", "program": "Our DFT code, after the semilocal runs in VASP 6.6.1, with our own scripts for the search, the relaxations and the size correction", "known_error": "As it's run here, against 9 measured levels of interstitials (all in Si or Ge), this method was 0.23 eV off on average, or 20% of the gap (54% at worst), and mostly too high, where guessing mid-gap is 26% off. Any that it didn't find in the gap (2) count as at its edge. That missed our pass mark, since it lacked over a fifth of the levels. It gave no value for 1 more. The tests of the method as it's run here weren't blind: the calculation, and our rules for which values count, were refined after results on those cases had been seen, though nothing was fitted to them."}, "values": {"host_band_gap_eV": 8.0, "stable_charges": [1, 0], "further_charges_may_be_stable": true, "transition_levels": [{"charges": "+1/0", "above_valence_band_eV": 6.55, "below_conduction_band_eV": 1.45}], "capture_of_a_carrier": {"charge_before": 0, "captures": "hole", "zero_phonon_line_eV": 6.55, "relaxation_energy_eV": 0.94, "mean_phonon_energy_meV": 90, "huang_rhys_factor": 10.4, "classical_barrier_to_nonradiative_capture_eV": 8.37, "emission_peak_if_radiative_eV": 5.61, "emission_width_at_300_K_eV": 0.71}}}}, "agreement": "The functionals r²SCAN, HSE06 and DD-RSH-CAM agree that this defect can turn positive (a donor level), and that it is stable at a charge of +1 and 0. A level counts here however deep it is, and needn't dope the crystal. Further charges may be stable in each. The one level that can be compared is (+1/0): r²SCAN, HSE06 and DD-RSH-CAM put it 87%, 89% and 82% of the way up their gaps, and differ by 7% of the gap. These results aren't independent: the hybrids start from r²SCAN's structures and spins, or from each other's, and try no other charge, and r²SCAN takes HSE06's band edges.", "formation_energy_from_the_elements_in_mid_gap": {"about": "The guest comes from its element at 0 K, and any atom that it replaces returns to its own, so no compound limits their chemical potentials. The Fermi level is in the middle of HSE06's gap, and each method has its own lowest charge there. The elements have r²SCAN's structures and magnetic orders in each method, but for weak moments and moves worth under 0.05 eV, and any change that r²SCAN found in a larger supercell is added in each. Unless it's noted otherwise, the r²SCAN and rev-vdW-DF2 values are VASP's, shifted by our DFT code's difference from it on single points in r²SCAN. The HSE06 value comes from the same code and supercells as its levels, with no dispersion forces. The rev-vdW-DF2 value comes from single points in VASP on r²SCAN's structures and spins, at each charge within 0.5 eV of the lowest in r²SCAN. HSE06's and rev-vdW-DF2's formation energies haven't been checked against measurements.", "r²SCAN": {"program": "VASP, shifted towards our DFT code", "charge": 1, "energy_eV": 0.9}, "HSE06": {"program": "our DFT code", "charge": 1, "energy_eV": 1.1, "by_charge_with_fermi_level_at_valence_band_top_eV": {"+1": -2.13, "0": 3.6}}, "rev-vdW-DF2": {"program": "VASP, shifted towards our DFT code", "charge": 1, "energy_eV": 1.12}, "agreement": {"on_the_sign": "they agree", "spread_eV": 0.22, "spread_as_percent_of_the_mean_size": 21}}, "explaining_quantities": {"about": "These are for the first supercell, and the charges that came out stable, except those whose energy is only an estimate. Each functional relaxes from the last one's structure, and stops once it's predicted to gain under 8 meV more (16 in r²SCAN, after its first step), so distances may be a few hundredths of an Å off its own minimum, or still the last one's. One k-point can split bonds that should be equal, by as much as 6% for a soft centre in a narrow gap, and so a splitting of that size doesn't show a real distortion. A guest's move off its site may be false too. Orbitals are Kohn–Sham ones at the supercell's one k-point, which misses the band edges, and count from that functional's own valence-band top with no correction for the cell's charge, so they aren't transition levels. The nearest atoms needn't all be bonded.", "host_band_edges_on_r²SCAN's_structure_with_the_mean_potentials_aligned": {"r²SCAN": {"valence_band_top_eV": 0.0, "conduction_band_bottom_eV": 5.23}, "HSE06": {"valence_band_top_eV": -0.82, "conduction_band_bottom_eV": 5.63}}, "host_static_permittivity_in_r²SCAN_principal_values": [11.9, 12.6, 12.6], "r²SCAN": {"moments_and_shares": "within VASP's atomic spheres", "by_charge": {"+1": {"nearest_atoms_Å": {"O": [2.02, 2.02, 2.18, 2.18, 2.25, 2.25], "Si": [2.49, 2.49]}, "largest_move_of_a_host_atom_Å": 0.32, "the_cell's_moment_μB": 0, "highest_filled_orbital": {"eV": -0.08, "percent_on_the_guest": 0}, "lowest_empty_orbital": {"eV": 4.97, "percent_on_the_guest": 0}}, "0": {"nearest_atoms_Å": {"O": [2.03, 2.03, 2.18, 2.18, 2.27, 2.27], "Si": [2.52, 2.52]}, "largest_move_of_a_host_atom_Å": 0.33, "the_cell's_moment_μB": 1, "moment_on_the_guest_μB": 0.01, "highest_filled_orbital": {"eV": 4.9, "percent_on_the_guest": 0}, "lowest_empty_orbital": {"eV": 5.14, "percent_on_the_guest": 1}}}}, "HSE06": {"moments_and_shares": "Hirshfeld's and Voronoi's, in our DFT code", "by_charge": {"+1": {"nearest_atoms_Å": {"O": [2.01, 2.01, 2.18, 2.18, 2.26, 2.26], "Si": [2.5, 2.5]}, "largest_move_of_a_host_atom_Å": 0.31, "the_cell's_moment_μB": 0, "highest_filled_orbital": {"eV": -0.07, "percent_on_the_guest": 0}, "lowest_empty_orbital": {"eV": 6.22, "percent_on_the_guest": 2}}, "0": {"nearest_atoms_Å": {"O": [2.03, 2.03, 2.18, 2.18, 2.28, 2.29], "Si": [2.52, 2.52]}, "largest_move_of_a_host_atom_Å": 0.32, "the_cell's_moment_μB": 1, "moment_on_the_guest_μB": 0.03, "highest_filled_orbital": {"eV": 5.53, "percent_on_the_guest": 3}, "lowest_empty_orbital": {"eV": 6.09, "percent_on_the_guest": 2}}, "-1": {"is_settled": false, "nearest_atoms_Å": {"O": [2.04, 2.04, 2.18, 2.2, 2.29, 2.35], "Si": [2.54]}, "largest_move_of_a_host_atom_Å": 0.33, "the_cell's_moment_μB": 2, "moment_on_the_guest_μB": 0.05, "highest_filled_orbital": {"eV": 5.55, "percent_on_the_guest": 3}, "lowest_empty_orbital": {"eV": 6.41, "percent_on_the_guest": 0}}}}, "DD-RSH-CAM": {"moments_and_shares": "Hirshfeld's and Voronoi's, in our DFT code", "by_charge": {"+1": {"nearest_atoms_Å": {"O": [1.99, 1.99, 2.17, 2.17, 2.26, 2.26]}, "largest_move_of_a_host_atom_Å": 0.29, "the_cell's_moment_μB": 0, "highest_filled_orbital": {"eV": -0.07, "percent_on_the_guest": 0}, "lowest_empty_orbital": {"eV": 7.76, "percent_on_the_guest": 3}}, "0": {"nearest_atoms_Å": {"O": [2.01, 2.02, 2.17, 2.18, 2.28, 2.33]}, "largest_move_of_a_host_atom_Å": 0.35, "the_cell's_moment_μB": 1, "moment_on_the_guest_μB": 0.03, "highest_filled_orbital": {"eV": 5.58, "percent_on_the_guest": 4}, "lowest_empty_orbital": {"eV": 7.88, "percent_on_the_guest": 2}}, "-1": {"is_settled": false, "nearest_atoms_Å": {"O": [2.03, 2.03, 2.17, 2.2, 2.3, 2.36]}, "largest_move_of_a_host_atom_Å": 0.32, "the_cell's_moment_μB": 2, "moment_on_the_guest_μB": 0.05, "highest_filled_orbital": {"eV": 5.71, "percent_on_the_guest": 3}, "lowest_empty_orbital": {"eV": 7.94, "percent_on_the_guest": 0}}}}}, "structure": {"host": {"relaxed_in": "r²SCAN", "relaxed_by": "our DFT code", "origin_choice": 2, "cell": {"a": 6.623, "c": 5.988}, "sites": [["Zr", "4a", 0, 0.75, 0.125], ["Si", "4b", 0, 0.25, 0.375], ["O", "16h", 0, 0.066, 0.1958]], "starting_structure": "a measured one from the Crystallography Open Database"}, "defect_in_r²SCAN": {"supercell_vectors_Å": [[6.623, -6.623, 5.988], [6.623, 6.623, 5.988], [-6.623, -6.623, 5.988]], "the_16_nearest_atoms_from_the_guest_by_charge_Å": {"+1": [["O", -1.97, 0.3, -0.31], ["O", 1.97, 0.3, 0.31], ["O", -0.43, -1.8, 1.15], ["O", 0.43, -1.8, -1.15], ["O", 0.46, 1.41, -1.69], ["O", -0.46, 1.41, 1.69], ["Si", -1.81, 1.54, 0.75], ["Si", 1.81, 1.54, -0.75], ["Zr", -1.77, -1.93, -0.77], ["Zr", 1.77, -1.93, 0.77], ["O", -1.66, -0.62, -2.64], ["O", 1.66, -0.62, 2.63], ["Zr", -1.69, 1.49, -2.25], ["Zr", 1.7, 1.49, 2.25], ["O", 1.71, 2.72, 0.34], ["O", -1.71, 2.73, -0.34]], "0": [["O", -1.98, 0.36, -0.31], ["O", 1.98, 0.36, 0.32], ["O", 0.44, -1.79, -1.16], ["O", -0.44, -1.79, 1.17], ["O", 0.46, 1.44, -1.69], ["O", -0.46, 1.44, 1.7], ["Si", -1.8, 1.58, 0.76], ["Si", 1.8, 1.58, -0.75], ["Zr", -1.75, -1.89, -0.76], ["Zr", 1.75, -1.89, 0.76], ["O", -1.65, -0.58, -2.65], ["O", 1.66, -0.58, 2.66], ["Zr", -1.7, 1.52, -2.24], ["Zr", 1.7, 1.52, 2.25], ["O", -1.71, 2.77, -0.33], ["O", 1.71, 2.77, 0.34]]}}}, "notes": {"on all the methods": ["Charges from +1 to −1 were calculated, in a supercell of 96 atoms whose images lie 11.1 Å apart. There, at one mean-value k-point, away from Γ, VASP relaxed 36 defect structures with PBEsol, and then, with r²SCAN, the best at each charge that the defect held. A relaxation stops, often at its first step in the second functional, once it is predicted to gain under 4 meV more in the first or 8 meV in the second (16 after its first step), and that gain is counted. One that runs out of steps may have up to 50 meV left. The size correction (after Kumagai and Oba) uses a static permittivity of 11.9 to 12.6 by axis. Of the structures in PBEsol, 20 began from random places, at charges of +1, 0 and −1, and six of these came to no usable end. Where PBEsol left other forms near the best there, the lowest few were relaxed in r²SCAN too. That stage, with its finds carried to nearby charges, lowered the first supercell's own state by 0.14 eV at −1.", "Only its likeliest places and some random ones were calculated, so a lower one may have been missed.", "A guest that takes a host atom's site, and leaves that atom between the others, can count as this defect too, but the search often misses such forms. The values aren't compared with those of the two as separate defects, which may cost less.", "Only the nearest neighbours are listed, so longer bonds may be left out.", "Every value leaves out spin–orbit coupling, which in r²SCAN hardly changes the host's gap.", "The host was relaxed with its symmetry kept. On a coarser k-mesh that both codes took, VASP's gap with the supercell's PAW files differs from our DFT code's in HSE06 by +0.007 eV (+0.1%), and in DD-RSH-CAM by +0.024 eV (+0.3%).", "DD-RSH-CAM's share of exact exchange comes from the electronic permittivity in r²SCAN, and wasn't made self-consistent. Fitted to the screening in the random-phase approximation on r²SCAN's bands, its inverse range is 1.47 Å⁻¹.", "The search can still miss a lower structure. In 91 settled defects of a random sample, twelve further random starting structures at each charge that they held lowered the least energy at some Fermi level by over 0.1 eV in 11, in r²SCAN's first supercell. The median of those falls was 0.4 eV (17% of the gap), and the largest 1.9 eV. Counting unstable charges too, 27 of 424 states fell by over 0.1 eV. This record's values include no such further random structures.", "At a charge of −1, the stage with random starts replaced the search's earlier state, for a gain of under 0.5 eV. That earlier state didn't go on to any larger supercell or hybrid, where it could be the lower. ", "To scale any error here, 0.1 eV is 1.6% of this crystal's gap in HSE06. The tests and other runs of ours that the methods' notes cite mostly used earlier builds of the programs."], "on r²SCAN": ["Aligned by the mean electrostatic potential, HSE06's valence-band top lies 0.82 eV below r²SCAN's, and its conduction-band bottom 0.40 eV above r²SCAN's, whose gap is 5.23 eV with the supercell's settings. Unless it is said below, a deep level stays put while those edges move, so its depth changes by that edge's shift.", "With r²SCAN, VASP also relaxed the states that are stable or nearly so in a larger supercell, of 252 atoms whose images lie 14.5 Å apart, and corrected them likewise. That changed their energies by −0.02 eV at +1, −0.03 eV at 0 and −0.01 eV at −1. The results include those changes, while the structures and the relaxation that follows a capture are the first cell's. Any other charge takes the change of the nearest one that was repeated. Counting from the valence-band top, the first cell alone gave (+1/0) at 5.62 eV.", "No negative state was found to be stable in the gap (though the crossing (0/−1) lies only 0.06 eV inside the conduction band).", "At a charge of +1, it has 6 O at 2.02 to 2.25 Å. At a charge of 0, with one unpaired electron and 84% of the atoms' spin on two Zr, it has 6 O at 2.03 to 2.27 Å.", "From its element at 0 K, whatever else that would form, it costs 0.78 eV less.", "At a charge of 0 the defect can capture a hole from the valence-band top, which frees 5.61 eV. The atoms then move, by 0.8 amu^½ Å in mass-weighted distance, and give 0.56 eV to phonons, so the emission peaks at 5.05 eV. Of that relaxation, 0.32 eV is the correction for the cell's size, mostly for the ions' polarisation beyond it. The motion and its forces are only those within the cell. By the forces that set off that motion, the phonons' mean energy is 95 meV, and so the Huang–Rhys factor is 5.9. That makes the band 0.55 eV wide at half its height in the cold, and 0.56 eV at 300 K. The two states' parabolas cross 11.3 eV up, which is the classical barrier to capture without light. Any error in HSE06's gap passes into these energies. Stiff modes rule the phonons' mean energy, so the Huang–Rhys factor is a lower bound. The hole is taken from its band's edge, though by this method it first traps itself in this crystal, by 0.32 eV, which would lower the zero-phonon line by as much. In our tests of an earlier version of this method in GaN, emission peaks were 0.15 to 0.9 eV too low, or 4 to 26% of its gap.", "These numbers aren't settled, and are only for information. With the Fermi level at the valence-band top, the formation energy came out at 10.58 eV at a charge of −1.", "O₂ is taken as no richer than at 1000 K and 1 bar, and all else is at 0 K. With the Fermi level less than 1.54 eV above the valence-band top its energy is below zero, so it would form until it had pushed the Fermi level back.", "HSE06 often makes so wide a gap too narrow, by a few tenths of an eV or, in the widest, by over 2 eV, so levels may lie further from one edge or both than is given, and one just inside the true gap may be missed. The edges' error also passes into the formation energies of charged states, and of those with a shallow or localised carrier.", "The chemical potentials rest on energies at 0 K in r²SCAN, by our DFT code, of the elements, the host and any competing phases, each relaxed within its symmetry and searched for lower magnetic states in small cells. Those phases were picked from lists of known and predicted crystals by earlier calculations and learned potentials' estimates, so one may have been missed. Unmeasured cells that seem to be only the host with a little of the guest weren't counted.", "Between the charges +1 and 0 this Na's Bader charge changes by only 0.01 e, so the carriers that make that difference probably lie mostly on the host's atoms."], "on HSE06": ["Our DFT code then relaxed the perfect cell and three of the defect's structures in HSE06, on the same lattice. The perfect cell's atoms moved by up to 0.01 Å, which gained 0.02 eV, and the defect's structures were given the same moves beforehand. The valence-band top and the gap of 6.46 eV are HSE06's by our DFT code for the crystal's own cell, whose atoms were relaxed likewise, but on a k-mesh and with its symmetry kept. That widened the gap by 0.01 eV.", "A charge more negative than 0 would be unusual for this defect, and isn't counted.", "At each structure's end our DFT code searched for a lower electronic state, with the net spin free. The atoms were held in that search, so it can miss a state that is lower only once they have moved. For the states that count it found none more than 0.03 eV lower.", "With r²SCAN, VASP also relaxed the states that are stable or nearly so in a larger supercell, of 252 atoms whose images lie 14.5 Å apart, and corrected them likewise. That changed their energies by −0.02 eV at +1, −0.03 eV at 0 and −0.01 eV at −1. HSE06 wasn't run in that cell, and its energies at those charges are given the same changes. Any other charge takes the change of the nearest one that was repeated.", "As the Fermi level rises through the gap, the defect's charge seems to go from +1 to 0, then −1. (+1/0) lies 5.73 eV above the valence-band top and 0.73 eV below the conduction-band bottom. (0/−1) isn't settled, and came out 5.97 eV above the valence-band top and 0.49 eV below the conduction-band bottom.", "Counting from the valence-band top, the study from r²SCAN's energies, in HSE06's gap of 6.45 eV on r²SCAN's structure, has (+1/0) at 5.61 eV.", "At a charge of +1, it has 6 O at 2.01 to 2.26 Å. At a charge of 0, with one unpaired electron and 75% of the atoms' spin on two Zr, it has 6 O at 2.03 to 2.29 Å. At a charge of −1, with two unpaired electrons and 74% of the atoms' spin on two Zr, it has 6 O at 2.04 to 2.35 Å.", "The defect's own relaxation in HSE06 gained 0.01 eV at +1, 0.01 eV at 0 and 0.34 eV at −1.", "At a charge of 0 the defect can capture a hole from the valence-band top, which frees 5.73 eV. The atoms then move, by 0.8 amu^½ Å in mass-weighted distance, and give 0.60 eV to phonons, so the emission peaks at 5.13 eV. Of that relaxation, 0.33 eV is the correction for the cell's size, mostly for the ions' polarisation beyond it. The motion and its forces are only those within the cell. By the forces that set off that motion, the phonons' mean energy is 95 meV, and so the Huang–Rhys factor is 6.3. That makes the band 0.56 eV wide at half its height in the cold, and 0.58 eV at 300 K. The two states' parabolas cross 10.9 eV up, which is the classical barrier to capture without light. Any error in HSE06's gap passes into these energies. Stiff modes rule the phonons' mean energy, so the Huang–Rhys factor is a lower bound. This hybrid's light, as it's calculated here, wasn't checked against measurement.", "At a charge of −1 the defect has more electrons than its kind usually holds. The extra electrons may be trapped on the host's atoms beside it, and no run shows whether they would be lower if trapped far away.", "HSE06 often makes so wide a gap too narrow, by a few tenths of an eV or, in the widest, by over 2 eV, so levels may lie further from one edge or both than is given, and one just inside the true gap may be missed."], "on DD-RSH-CAM": ["Our DFT code then relaxed the perfect cell and three of the defect's structures in DD-RSH-CAM, on the same lattice. The perfect cell's atoms moved by up to 0.01 Å, which gained 0.13 eV, and the defect's structures were given the same moves beforehand. The valence-band top and the gap of 8.00 eV are DD-RSH-CAM's by our DFT code for the crystal's own cell, whose atoms were relaxed likewise, but on a k-mesh and with its symmetry kept. That narrowed the gap by 0.01 eV. DD-RSH-CAM's share of exact exchange falls from 100% at short range to 26% at long range, which is the inverse of the crystal's electronic permittivity, and is half way between at 0.3 Å. Where a band edge is made of d levels whose shell isn't full, DD-RSH-CAM's gap can be far too wide: by 1 to 3 eV in the monoxides from MnO to NiO (Liu et al., 2020, J. Phys.: Condens. Matter 32, 015502). In our tests it is 0.7 eV too wide in TiO₂, whose shell is empty, and in LiCoO₂, whose cobalt has no moment, it is 6.5 eV where HSE06 gives 4.2.", "A charge more negative than 0 would be unusual for this defect, and isn't counted.", "At each structure's end our DFT code searched for a lower electronic state, with the net spin free. The atoms were held in that search, so it can miss a state that is lower only once they have moved. For the states that count it found none more than 0.03 eV lower.", "With r²SCAN, VASP also relaxed the states that are stable or nearly so in a larger supercell, of 252 atoms whose images lie 14.5 Å apart, and corrected them likewise. That changed their energies by −0.02 eV at +1, −0.03 eV at 0 and −0.01 eV at −1. DD-RSH-CAM wasn't run in that cell, and its energies at those charges are given the same changes. Any other charge takes the change of the nearest one that was repeated.", "As the Fermi level rises through the gap, the defect's charge seems to go from +1 to 0, then −1. (+1/0) lies 6.55 eV above the valence-band top and 1.45 eV below the conduction-band bottom. (0/−1) isn't settled, and came out 6.93 eV above the valence-band top and 1.07 eV below the conduction-band bottom.", "Counting from the valence-band top, the study from r²SCAN's energies, in HSE06's gap of 6.4 eV, has (+1/0) at 5.61 eV. That puts (+1/0) 0.83 eV below HSE06's conduction-band bottom.", "At a charge of +1, it has 6 O at 1.99 to 2.26 Å. At a charge of 0, with one unpaired electron and 76% of the atoms' spin on one Zr, it has 6 O at 2.01 to 2.33 Å. At a charge of −1, with two unpaired electrons and 76% of the atoms' spin on two Zr, it has 6 O at 2.03 to 2.36 Å.", "The defect's own relaxation in DD-RSH-CAM gained 0.03 eV at +1, 0.27 eV at 0 and 0.48 eV at −1.", "At a charge of 0 the defect can capture a hole from the valence-band top, which frees 6.55 eV. The atoms then move, by 1.3 amu^½ Å in mass-weighted distance, and give 0.94 eV to phonons, so the emission peaks at 5.61 eV. Of that relaxation, 0.34 eV is the correction for the cell's size, mostly for the ions' polarisation beyond it. The motion and its forces are only those within the cell. By the forces that set off that motion, the phonons' mean energy is 90 meV, and so the Huang–Rhys factor is 10. That makes the band 0.69 eV wide at half its height in the cold, and 0.71 eV at 300 K. The two states' parabolas cross 8.4 eV up, which is the classical barrier to capture without light. Any error in DD-RSH-CAM's gap passes into these energies. Stiff modes rule the phonons' mean energy, so the Huang–Rhys factor is a lower bound. This hybrid's light, as it's calculated here, wasn't checked against measurement.", "At a charge of −1 the defect has more electrons than its kind usually holds. The extra electrons may be trapped on the host's atoms beside it, and no run shows whether they would be lower if trapped far away."]}, "run_times": ["HSE06 single point, with a search for lower states, in our DFT code, 2 runs (96 to 97 atoms): 149 to 424 s each on 8 vCPUs (AMD EPYC).", "HSE06 relaxation, with a search for lower states, in our DFT code, 4 runs (96 to 97 atoms): 592 to 2,351 s each on 8 vCPUs (AMD EPYC, Intel Xeon).", "HSE06 band edges of the host in our DFT code (12 atoms): 14 s on 16 vCPUs (AMD EPYC).", "HSE06 relaxation of the host's own cell in our DFT code (12 atoms): 37 s on 8 vCPUs (Intel Xeon).", "HSE06 band edges of the host in our DFT code (12 atoms): 145 s on 8 vCPUs (Intel Xeon).", "DD-RSH-CAM single point, with a search for lower states, in our DFT code, 2 runs (96 to 97 atoms): 216 to 769 s each on 8 vCPUs (AMD EPYC).", "DD-RSH-CAM relaxation, with a search for lower states, in our DFT code, 4 runs (96 to 97 atoms): 606 to 3,866 s each on 8 vCPUs (AMD EPYC, Intel Xeon).", "DD-RSH-CAM band edges of the host in our DFT code (12 atoms): 18 s on 16 vCPUs (AMD EPYC).", "DD-RSH-CAM relaxation of the host's own cell in our DFT code (12 atoms): 68 s on 8 vCPUs (AMD EPYC).", "DD-RSH-CAM band edges of the host in our DFT code (12 atoms): 216 s on 8 vCPUs (Intel Xeon).", "HSE06 single point of a reference in our DFT code (1 atoms): 18 s on 8 vCPUs (AMD EPYC).", "r²SCAN single point, with a search for lower states, in our DFT code, 3 runs (96 to 97 atoms): 50 to 209 s each on 8 vCPUs (AMD EPYC, Intel Xeon).", "r²SCAN single point of a reference in our DFT code (1 atoms): 4 s on 8 vCPUs (AMD EPYC).", "G₀W₀ of the host in our DFT code (12 atoms): 8 s on 16 vCPUs (AMD EPYC).", "G₀W₀ of a doped supercell in our DFT code (97 atoms): 94 s on 16 vCPUs (Intel Xeon)."]}